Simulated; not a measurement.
{"formula": "Ba3ZnNb2O9", "space_group": "P-3m1", "property": "point defect", "of": {"defect": "Zn vacancy"}, "method": {"name": "HSE06 supercell at one k-point, with the atoms held where r²SCAN left them after a search in PBEsol, and corrected for its size", "program": "VASP 6.6.1, with our DFT code for the band gap and the permittivities, and pydefect 0.10.1 for the correction"}, "notes": ["Charges from +4 to −2 were calculated, in a supercell of 90 atoms whose images lie 10.0 Å apart. There, at one mean-value k-point, away from Γ, VASP relaxed 37 defect structures with PBEsol, and then, with r²SCAN, the best at each charge that the defect held. A relaxation stops, often at its first step in the second functional, once it is predicted to gain under 4 meV more in the first or 8 meV in the second, and that gain is counted. One that runs out of steps may have up to 50 meV left. The size correction (after Kumagai and Oba) uses a static permittivity of 36 to 60 by axis.", "At a charge of 0 or above, the vacancy's holes can bond the anions around it in many ways. So further starting structures brought those anions together, or moved one towards the empty site. The most promising new structures, if any, were also relaxed in r²SCAN, and count where it finds them clearly lower. A still lower one isn't ruled out.", "Only the nearest neighbours are listed, so longer bonds may be left out.", "In such a compound of Nb, HSE06's gap may be too wide as well as too narrow, and the levels' depths err with it.", "The remaining notes are on the crystal's structure and ground state.", "In a wide-gap oxide of Ti, V, Nb, Ta, Mo or W, the gap in r²SCAN is typically 0 to 15% below the measured edge of absorption, by our tests."], "caution": "Some of these results are doubtful; see the notes after them.", "values": {"host_band_gap_eV": 4.35, "stable_charges": null, "transition_levels": [{"charges": "+4/+3", "above_valence_band_eV": 0.8, "below_conduction_band_eV": 3.55}, {"charges": "+3/-2", "above_valence_band_eV": null, "below_conduction_band_eV": null}]}, "structure": {"cell": {"a": 5.789, "c": 7.11}, "sites": [["Ba", "1a", 0, 0, 0], ["Ba", "2d", "1/3", "2/3", 0.3352], ["Zn", "1b", 0, 0, 0.5], ["Nb", "2d", "1/3", "2/3", 0.8227], ["O", "3e", 0.5, 0, 0], ["O", "6i", 0.1722, 0.8278, 0.6757]], "relaxed_in": "r²SCAN", "starting_structure": "a calculated one from the Materials Project"}, "ground_state": {"method": "r²SCAN", "program": "our DFT code", "energy_above_hull_meV_per_atom": 0, "magnetic_order": "none"}, "notes_on_the_results": {"notes": ["VASP then ran HSE06 on seven of the defect's structures and on the perfect cell, with the atoms held. Those are the states that were stable in r²SCAN or might become so, and the hybrid hasn't tested any other charge. The valence-band top is the perfect cell's highest level, moved by r²SCAN's step from its k-point to the true top, and the gap of 4.4 eV is HSE06's by our DFT code.", "The study in r²SCAN has these doubts. The closed shell at a charge of +2 came out unstable beside a stable open one, from whose structure it wasn't started. So a lower form or spin of it may have been missed, and its energy and levels aren't settled. With the Fermi level at the valence-band top, Nb on Zn's site and a distant vacancy of Nb together cost 4.0 eV less, so there this vacancy may turn into such a pair. The hybrid ran only on its structures, so a level beside a charge of +2 isn't settled here either.", "As the Fermi level rises through the gap, the defect's charge seems to go from +4 to +3, then −2. (+4/+3) lies 0.80 eV above the valence-band top and 3.55 eV below the conduction-band bottom. (+3/−2) isn't settled, and came out 1.23 eV above the valence-band top and 3.12 eV below the conduction-band bottom. It takes more than one electron at once (negative U), and there the charge +2 lies 0.17 eV higher, +1 lies 0.26 eV higher, 0 lies 1.14 eV higher and −1 lies 0.63 eV higher.", "Counting from the valence-band top, the study from r²SCAN's energies, in the same gap, has (+4/+3) at 0.77 eV; (+3/−2) at 1.18 eV. Not all of that study's levels are settled.", "At a charge of −2, its 6 nearest O (at first 2.13 Å away) move about 0.1 Å outwards. At a charge of +3, with one unpaired electron and 92% of the atoms' spin on three O, one O atom nearby moves 1.7 Å towards the site, and then has 2 O at 1.36 Å. At a charge of +4, one O atom nearby moves 1.4 Å towards the site, and then has 2 O at 1.40 to 1.66 Å, while one other O atom moves 1.4 Å towards the site, and 4 atoms have between them formed 2 O–O bonds of 1.40 Å.", "At a charge of +3, HSE06 leaves a force of 1.8 eV/Å, net of any in the perfect cell, on an atom, so that state might gain up to some tenths of an eV by relaxing."], "on_the_method": {"known_error": "This sort of defect wasn't checked systematically, but donors' levels deeper than 0.1 eV were 0.3 eV from measured ones on average, and anion vacancies' 0.5 eV."}}, "run_times": {"this_property": ["Our DFT code, r²SCAN single point (15 atoms, 4×4×4 k-mesh): 7 s on 4 vCPUs (AMD EPYC).", "Our DFT code, HSE06 single point with band energies (15 atoms, 36 k-points, bands at 2 k-points): 39 s on 16 vCPUs (AMD EPYC).", "Our DFT code, r²SCAN single point with band energies (15 atoms, 100 k-points, bands at 4 k-points): 12 s on 4 vCPUs (AMD EPYC).", "Our DFT code, r²SCAN DFPT Γ-point phonons, permittivity and Born charges with their ground state (15 atoms, 4×4×4 k-mesh, further k-points of its own for the field's response): 24 s on 16 vCPUs (AMD EPYC).", "pydefect, finite-size charge corrections, 51 runs: 1 to 7 s each on 4 vCPUs, summing to 2.2 min.", "Its runs, timed or not, include those on the perfect crystal, and the semilocal search for the defect's structures."]}}